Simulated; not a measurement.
{"formula": "ThNBr", "space_group": "P4/nmm", "property": "dielectric response", "method": {"name": "r²SCAN perturbation theory for the field, and r²SCAN+rVV10 finite displacements for the vibrations, at 0 K", "program": "dft", "known_error": "In our tests against measurements, in r²SCAN, electronic permittivities of main-group and closed-shell compounds were typically 4% too high (65 crystals), and static ones under 20 were 4% off (85, mostly measured at room temperature)."}, "notes": ["The indices and the reflectance, at normal incidence, hold well below the gap and above the vibrations, and the polarisability is by Clausius and Mossotti's relation. A single permittivity is a mean over directions, and the single index and the reflectance follow from the mean electronic permittivity. The principal indices are listed lowest first, and the birefringence is their spread.", "Tensors have x along a and y in the plane of a and b, and a Born tensor is that of the atom at its site's listed position, with a row for each direction of the field.", "The listed frequencies are harmonic, at Γ and transverse, with each degenerate set given once. Stability away from Γ wasn't calculated.", "The values leave out spin–orbit coupling.", "The remaining notes are on the crystal's structure and ground state.", "The gap in r²SCAN+rVV10 is typically 20 to 30% too narrow, by our tests."], "caution": "The crystal's structure or ground state is in some doubt; see the notes after the results.", "structure": {"origin_choice": 2, "cell": {"a": 4.093, "c": 7.585}, "sites": [["Th", "2c", 0.25, 0.25, 0.1514], ["N", "2a", 0.75, 0.25, 0], ["Br", "2c", 0.25, 0.25, 0.6334]], "relaxed_in": "r²SCAN+rVV10", "starting_structure": "a calculated one from the Materials Project"}, "values": {"static_permittivity": 19.9, "electronic_permittivity": 5.8, "ionic_permittivity": 14.1, "refractive_index": 2.41, "principal_refractive_indices": [2.292, 2.464, 2.464], "birefringence": 0.172, "reflectance_below_the_gap": 0.171, "electronic_polarisability_Å3_per_formula_unit": 9.33, "static_permittivity_tensor": [[24.3, 0, 0], [0, 24.3, 0], [0, 0, 11.2]], "electronic_permittivity_tensor": [[6.07, 0, 0], [0, 6.07, 0], [0, 0, 5.25]], "born_charges_e": [{"site": "Th", "mean": 5.33, "tensor": [[5.96, 0, 0], [0, 5.96, 0], [0, 0, 4.07]]}, {"site": "N", "mean": -3.78, "tensor": [[-4.39, 0, 0], [0, -4.39, 0], [0, 0, -2.56]]}, {"site": "Br", "mean": -1.55, "tensor": [[-1.57, 0, 0], [0, -1.57, 0], [0, 0, -1.51]]}], "infrared_active_frequencies_cm-1": [79, 104, 366, 566], "permittivity_that_each_adds": [6.44, 1.58, 5.71, 0.4], "other_optical_frequencies_cm-1": [111, 121, 131, 184, 388, 544], "highest_polar_longitudinal_frequency_cm-1": 630}, "ground_state": {"method": "r²SCAN+rVV10", "program": "dft", "energy_above_hull_meV_per_atom": 0, "magnetic_order": "none"}, "notes_on_the_results": {"notes": ["Of the 14.1 that the ions add to the mean permittivity, 6.44 comes from the vibration at 79 cm⁻¹ (kinetic energy 75% Br and 25% Th), 5.71 from that at 366 cm⁻¹ (95% N) and 1.58 from that at 104 cm⁻¹ (75% Br and 25% Th). The polar vibrations' mean frequency, weighted by what each adds and taken over inverse squares, is 108 cm⁻¹.", "The lowest optical vibration's kinetic energy is 75% Br and 25% Th, and the highest one's 96% N.", "The structure's symmetry forbids piezoelectricity.", "The remaining notes are on the crystal's structure and ground state.", "The crystal's strongest bonds, judged by their lengths, formed layers before its relaxation, and now form a three-dimensional network."]}, "run_times": {"this_property": ["r²SCAN+rVV10 finite-difference Γ-point phonons with their ground state (6 atoms, 64 k-points): 68 s on 4 vCPUs (Intel Xeon).", "r²SCAN DFPT permittivity and Born charges with their ground state (6 atoms, 64 k-points, further k-points of its own for the field's response): 13 s on 4 vCPUs (AMD EPYC).", "Together these used 5.4 vCPU-minutes."]}}